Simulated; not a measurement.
{"formula": "V2SeS3", "space_group": "Pm", "property": "one free layer's structure and bands, and the energy to peel it off the crystal", "method": {"name": "r²SCAN+rVV10", "program": "dft", "known_error": "Layers with moments or a Hubbard U are all but untested against measurement, and in our tests of r²SCAN+rVV10 on others its exfoliation energies lay within the wide scatter of measurements for three crystals and 35% under the one measurement for a fourth, and of gapless layers only graphene has been compared, whose work function it put 0.3 eV too low."}, "notes": ["The layer is polar, so its work functions are for its lower face and then its upper one, by the heights in its structure.", "The layer's values leave out spin–orbit coupling.", "The free layer keeps the order of spins that it has within the crystal, and no other was tried.", "r²SCAN can give a metal moments that the real one lacks, so the layer's may be false, and so may the bands that it has with them.", "The shortest contact between the crystal's layers is Se–S.", "The layer was relaxed with about 14 Å of vacuum between its images, keeping its symmetry, and wasn't tested for distortions or unstable vibrations. Its cell is converged to about 0.3% by its stress, with any steps made between relaxations in fixed cells.", "The space group and the ground state are the bulk crystal's, as are the sizes of the errors in the later notes, though their warnings about the method hold for the layer too.", "The remaining notes are on the crystal's structure and ground state.", "Without a U, r²SCAN+rVV10 can turn an insulating sulfide or selenide with moments into a metal, as r²SCAN did GaV₄S₈ in our tests, though most such metals had no gap in HSE06 either.", "r²SCAN+rVV10 can give a metal moments that are too large, or that the real one lacks, and can choose the wrong order."], "caution": "Some of these results are doubtful; see the notes after them.", "structure": {"free_layer": {"layer_group_in_its_standard_setting": "pm11", "cell": {"a": 3.261, "b": 5.726, "gamma": 90.0}, "columns": ["element", "x", "y", "height_Å", "moment_within_its_sphere_μB"], "atoms": [["V", 0.0, 0.078, -0.075, 1.08], ["V", 0.5, 0.6104, -0.062, 1.03], ["Se", 0.0, 0.4242, 1.508, -0.14], ["S", 0.0, 0.7578, -1.508, -0.08], ["S", 0.5, 0.2624, -1.4, -0.08], ["S", 0.5, 0.9262, 1.4, -0.11]], "relaxed_in": "r²SCAN+rVV10"}, "bulk_crystal": {"cell": {"a": 5.782, "b": 3.266, "c": 5.821, "beta": 89.82}, "sites": [["V", "1a", 0, 0, 0], ["V", "1b", 0.459, 0.5, -0.0043], ["Se", "1a", 0.6515, 0, 0.7318], ["S", "1a", 0.315, 0, 0.2455], ["S", "1b", 0.1487, 0.5, 0.7452], ["S", "1b", 0.8107, 0.5, 0.2216]], "relaxed_in": "r²SCAN+rVV10", "starting_structure": "a calculated one from the Open Quantum Materials Database"}}, "values": {"exfoliation_energy_meV_per_Å2": 23.5, "exfoliation_energy_meV_per_atom": 74, "layer_band_gap_eV": 0.0, "layer_states_at_fermi_level_per_eV_per_atom": 0.14, "layer_band_overlap_eV": 0.24, "layer_work_function_eV": [5.71, 5.52], "layer_step_in_vacuum_level_eV": 0.19, "layer_magnetic_order": "ferromagnetic", "layer_net_moment_μB_per_formula_unit": 2.04, "layer_thickness_between_outermost_nuclei_Å": 3.02, "layer_strain_when_freed_percent": {"least": -1.0, "greatest": -0.1}, "layer_spacing_in_the_crystal_Å": 5.82, "shortest_contact_between_layers_Å": 3.44}, "ground_state": {"method": "r²SCAN+rVV10", "program": "dft", "energy_above_hull_meV_per_atom": 52, "magnetic_order": "ferromagnetic", "kind_of_order_is_decided_in_this_method": false}, "notes_on_the_results": {"notes": ["The layer's bands overlap only slightly, and the method makes gaps too narrow, so the real layer may have one.", "The remaining notes are on the crystal's structure and ground state.", "The magnetic order is undecided, since the lowest states are too close to rank with confidence."]}, "run_times": {"this_property": ["r²SCAN+rVV10 single point, 11 runs (6 atoms, spin-polarised): from 12 s (170 k-points, cell with vacuum) to 67 s (2,040 k-points) on 16 vCPUs (AMD EPYC), summing to 6.9 min.", "r²SCAN+rVV10 relaxation in a fixed cell, 4 runs (6 atoms, 170 k-points, spin-polarised, cell with vacuum): from 15 s (4 steps) to 17 s (5 steps) on 16 vCPUs (AMD EPYC), summing to 66 s.", "r²SCAN+rVV10 single point with band energies, 4 runs (6 atoms, 170 k-points, spin-polarised, cell with vacuum): from 13 s (bands at 12 k-points) to 23 s (bands at 200 k-points) on 16 vCPUs (AMD EPYC), summing to 66 s.", "Together these used 2.4 vCPU-hours."]}}